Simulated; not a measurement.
{"formula": "Ba3PdSb2", "space_group": "Pnma", "property": "relaxed structure and formation energy", "method": {"name": "r²SCAN+rVV10", "program": "dft"}, "notes": ["A learned potential took the relaxation's first steps, and DFT finished it. No distortion of lower symmetry was looked for, except any that an order of spins or orbitals brings, so the crystal may be unstable against one.", "The values with spin–orbit coupling rest on a further run, with no atom moved. All the others leave it out.", "The hull is built from a list of measured and predicted phases of these elements, in the same method. Most of those were relaxed by a learned potential and then loosely by DFT, which in a few left the potential's cell as it was.", "In our tests the cohesive energies of 22 transition metals missed by 0.4 eV per atom on average, and a compound carries its elements' errors in proportion.", "A label such as Ba1 counts that element's sites, in the structure's order.", "The formation energy is relative to bcc Ba, fcc Pd (ferromagnetic in r²SCAN+rVV10, unlike the real metal; the moments lower that metal by about 10 meV per Pd atom) and rhombohedral Sb.", "Our list of phases has no other structure of this formula, so none was compared.", "Without spin–orbit coupling, a narrow gap in r²SCAN+rVV10 of a compound of Sb, Te, Hg or Tl can be too wide as well as too narrow."], "caution": "Some of these results are doubtful; see the notes after them.", "values": {"formation_energy_eV_per_atom": -1.168, "energy_above_hull_meV_per_atom": 0, "cohesive_energy_eV_per_atom": 3.95, "band_gap_eV": 0.42, "gap_is_direct": false, "least_direct_gap_eV": 0.46, "density_g_per_cm3": 5.89, "volume_Å3_per_atom": 35.81, "magnetic_order": "none", "formation_energy_with_spin_orbit_eV_per_atom": -1.168, "band_gap_with_spin_orbit_eV": 0.41, "least_direct_gap_with_spin_orbit_eV": 0.44, "dimensions_of_bonding": 3, "is_polar": false, "nearest_neighbours_Å": {"Pd–Sb": 2.87, "Ba–Pd": 3.27}, "neighbours": {"Ba1": "1 Pd at 3.27 Å and 5 Sb (2 at 3.48, 2 at 3.61 and 1 at 3.75 Å)", "Ba2": "2 Pd at 3.34 Å, 5 Sb (4 at 3.44 to 3.59 and 1 at 4.14 Å) and 3 Ba (1 at 3.95 and 2 at 4.28 Å)", "Ba3": "3 Pd (1 at 3.39 and 2 at 3.46 Å), 5 Sb (1 at 3.40 and 4 at 3.57 Å) and 5 Ba (1 at 3.95, 2 at 4.19 and 2 at 4.28 Å)", "Pd": "3 Sb (1 at 2.87 and 2 at 2.89 Å) and 6 Ba at 3.27 to 3.46 Å", "Sb1": "1 Pd at 2.87 Å and 8 Ba at 3.49 to 4.14 Å", "Sb2": "2 Pd at 2.89 Å (116° apart) and 7 Ba at 3.40 to 3.59 Å"}, "lowest_mixture_of_other_formulas": [{"formula": "Ba5Sb4", "space_group": "Cmce", "share_of_atoms": 0.75, "formation_energy_eV_per_atom": -1.316, "structure_is_from": "the Materials Project"}, {"formula": "BaPd2", "space_group": "Fd-3m", "share_of_atoms": 0.25, "formation_energy_eV_per_atom": -0.657, "structure_is_from": "the Materials Project"}], "energy_above_that_mixture_meV_per_atom": -17}, "structure": {"cell": {"a": 13.512, "b": 4.901, "c": 12.976}, "sites": [["Ba", "4c", 0.0544, 0.25, 0.1214], ["Ba", "4c", 0.2236, 0.25, 0.7971], ["Ba", "4c", 0.3844, 0.25, 0.0514], ["Pd", "4c", 0.1215, 0.25, 0.3635], ["Sb", "4c", 0.2973, 0.25, 0.4876], ["Sb", "4c", 0.4782, 0.25, 0.8086]], "relaxed_in": "r²SCAN+rVV10", "before_relaxation": {"source": "a calculated one from the Alexandria database", "space_group": "Pnma", "cell": {"a": 13.597, "b": 4.936, "c": 13.348}, "sites": [["Ba", "4c", 0.0562, 0.25, 0.1243], ["Ba", "4c", 0.2196, 0.25, 0.8027], ["Ba", "4c", 0.3844, 0.25, 0.051], ["Pd", "4c", 0.1232, 0.25, 0.3652], ["Sb", "4c", 0.299, 0.25, 0.4883], ["Sb", "4c", 0.4756, 0.25, 0.8103]]}}, "notes_on_the_results": {"notes": ["With a gap as narrow as this crystal's, r²SCAN+rVV10 can put the wrong valley lowest, as it does in Ge.", "The relaxed crystal is itself among the listed phases, one from Alexandria.", "No moments survive from a start with parallel spins.", "The band gap is indirect, from a point near k = (0, 0, 0.33) to Γ. At their nearest, the two edges' k-points lie 0.16 Å⁻¹ apart. The least direct gap lies at Γ. Here k is in the reciprocal axes of the conventional cell."], "on_the_method": {"known_error": "On compounds with a large volume per atom in our tests, it missed measured formation enthalpies by 0.06 eV per atom and volumes by 1.7% on average. Its competing phases and elements may have used any of our builds. Put on one zero, their energies agreed within 0.13 meV per atom in nine of ten, but about one magnetic run in fifty ended in another state."}}, "run_times": {"relaxation_and_ground_state": ["The learned potential PET-MAD, first guess at the structure, which DFT may not use (24 atoms): 11 s on 4 vCPUs (Intel Xeon).", "r²SCAN+rVV10 single point (24 atoms, 12 k-points, spin-polarised): 13 s on 16 vCPUs (Intel Xeon).", "r²SCAN+rVV10 single point, 2 runs (24 atoms): 37 s (20 k-points) and 38 s (48 k-points) on 4 vCPUs.", "r²SCAN+rVV10 relaxation (24 atoms, 24 k-points, 7 steps): 5 s on one H100 GPU.", "r²SCAN+rVV10 relaxation (24 atoms, 60 k-points, 2 steps): 20 s on 16 vCPUs (AMD EPYC).", "r²SCAN+rVV10 single point with band energies, 2 runs (24 atoms, 32 k-points): 3 s (bands at 7 k-points) and 4 s (bands at 67 k-points) on one H100 GPU.", "r²SCAN+rVV10 single point with band energies (24 atoms, 32 k-points, bands at 22 k-points): 2.2 min on 4 vCPUs (Intel Xeon Platinum 8488C).", "r²SCAN+rVV10+SOC single point with band energies (24 atoms, 20 k-points, bands at 13 k-points): 64 s on 16 vCPUs (Intel Xeon Platinum 8488C).", "Together these used 41 vCPU-minutes and 12 s of an H100."]}}